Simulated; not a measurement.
{"formula": "Ce3FeAlS7", "space_group": "P6_3", "property": "a calculation that gave no result", "of": {"calculation": "harmonic phonons", "settings": {"functional": "r2SCAN", "listed": true}}, "method": {"name": "harmonic phonons, for the crystal as relaxed in r²SCAN", "program": "dft"}, "notes": ["The remaining notes are on the crystal's structure and ground state.", "r²SCAN leaves the 4f electron of trivalent Ce at the Fermi level, which can make an insulator a metal. A partly filled 4f shell has several states in r²SCAN, and a calculation can end in one that is up to 0.1 eV per atom above the lowest.", "Beside the open 4f shell of trivalent Ce, Eu or Yb, the gap in r²SCAN usually opens at the 4f levels, and was 4 to 8 times too narrow in our tests on five oxides.", "r²SCAN can choose the wrong magnetic order, or give one to a crystal that really has none."], "caution": "The crystal's structure or ground state is in some doubt; see the notes after the results.", "structure": {"cell": {"a": 10.041, "c": 6.113}, "sites": [["Ce", "6c", 0.1444, 0.3741, 0], ["Fe", "2a", 0, 0, 0.3035], ["Al", "2b", "1/3", "2/3", 0.422], ["S", "2b", "1/3", "2/3", 0.7856], ["S", "6c", 0.0913, 0.2307, 0.5613], ["S", "6c", 0.0983, 0.5778, 0.2759]], "relaxed_in": "r²SCAN", "starting_structure": "a calculated one from the Materials Project"}, "ground_state": {"method": "r²SCAN", "program": "dft", "energy_above_hull_meV_per_atom": 0, "magnetic_order": "ferrimagnetic"}, "notes_on_the_results": {"notes": ["It was stopped before it finished.", "The remaining notes are on the crystal's structure and ground state.", "Its opposed Ce and Fe moments are equal, as in an antiferromagnet, and it counts as ferrimagnetic only because the cell that was calculated lacks the symmetry that relates their sites in the structure that is given.", "In its magnetic order, a distortion strains the crystal by up to 0.6% and shifts atoms by up to 0.05 Å, which is averaged out in the structure that is given."]}, "run_times": {"this_calculation": ["r²SCAN single point, 24 runs (24 atoms, 96 k-points, spin-polarised): 38 min to 1.8 h each on 16 vCPUs (AMD EPYC), summing to 29 h.", "r²SCAN single point, with its SCF unconverged, 149 runs (spin-polarised): from 9.1 min to 2.6 h (both of those: 24 atoms, 96 k-points) on 16 vCPUs, summing to 134 h.", "r²SCAN single point, stopped by an error (24 atoms, 96 k-points, spin-polarised): 81 min on 16 vCPUs (AMD EPYC).", "Together these used 2629 vCPU-hours."]}}